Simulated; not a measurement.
{"formula": "TiTe3", "space_group": "P2_1/m", "property": "plasma frequency and Fermi velocity", "method": {"name": "r²SCAN+rVV10", "program": "The DFT code and BoltzTraP2 26.3.1", "known_error": "In our tests on 28 metals, its plasma frequencies missed the measured ones by 13% in the median and were mostly too high, most of all in the magnets Fe and FeSn, at 1.7 and 2.6 times the measured."}, "notes": ["BoltzTraP2 interpolated the bands from 1900 irreducible k-points. The sums over the Fermi surface are at 300 K, without spin–orbit coupling. The plasma frequency is Drude's, unscreened. All electrons are taken to have one mean free path λ, which isn't calculated. Correlations that make electrons heavier are left out."], "structure": {"cell": {"a": 5.885, "b": 3.749, "c": 9.993, "beta": 98.53}, "sites": [["Ti", "2e", 0.2145, 0.25, 0.3325], ["Te", "2e", 0.0676, 0.25, 0.8238], ["Te", "2e", 0.5949, 0.25, 0.8334], ["Te", "2e", 0.7338, 0.25, 0.4524]], "relaxed_in": "r²SCAN+rVV10", "starting_structure": "a calculated one from the Alexandria database"}, "values": {"plasma_frequency_eV": 3.65, "rms_fermi_velocity_1e5_m_per_s": 6.5, "resistivity_times_mean_free_path_1e-16_ohm_m2": 27.5, "lowest_plasma_frequency_eV": 0.8, "highest_plasma_frequency_eV": 5.71, "resistivity_times_mean_free_path_along_best_axis_1e-16_ohm_m2": 13.2, "resistivity_times_mean_free_path_along_worst_axis_1e-16_ohm_m2": 299}, "ground_state": {"method": "r²SCAN+rVV10", "program": "dft", "energy_above_hull_meV_per_atom": 40, "magnetic_order": "none"}, "notes_on_the_results": {"notes": ["The plasma frequency is 5.71 eV along a, 2.60 along b and 0.80 normal to the ab plane, with a root mean square of 3.65.", "The resistivity times λ is 13.2 × 10⁻¹⁶ Ω m² along a, 33.5 along b and 299 normal to the ab plane, with a harmonic mean of 27.5."]}, "run_times": {"this_property": ["r²SCAN+rVV10 single point with band energies, 7 runs (8 atoms, 210 k-points): from 10 s (bands at 104 k-points) to 39 s (bands at 1,900 k-points) on 16 vCPUs (AMD EPYC), summing to 1.9 min.", "BoltzTraP2, band interpolation and Boltzmann transport, 4 runs (8 atoms, 6 bands): from 3 s (270 irreducible k-points) to 16 s (1,900 irreducible k-points) on 4 vCPUs (Intel Xeon), summing to 28 s.", "Together these used 33 vCPU-minutes."]}}